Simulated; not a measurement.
{"formula": "KNO3", "space_group": "Pnma", "property": "relaxed structure and ground state", "method": {"name": "r²SCAN+D4", "program": "dft", "in_general": "The crystal is relaxed with density functional theory in a plane-wave PAW code, using r²SCAN+D4, with spin. That is r²SCAN, a meta-GGA functional, with the D4 correction for dispersion forces. DFT starts from a learned potential's guess (PET-MAD or PET-OMat) where that lies near the starting structure, and from the starting structure too where the guess goes far. A few collinear magnetic orders are tried wherever a moment survives, and the relaxation keeps the starting symmetry unless such an order lowers it. All this is at 0 K, for perfectly ordered crystals, without zero-point energy, spin–orbit coupling or a Hubbard U. D4 adds an attraction between pairs of atoms, whose strength goes by their elements, their numbers of neighbours and their estimated charges, and a term for triples. For many elements the pairs' strength can change abruptly with the number of neighbours, which put steps of up to 40 meV per atom in the energies of their measured crystals as we scaled the cells. Such steps turned up with Be, Na, Mg, K, Ca, Cr, Mn, Fe, Co, Ni, Rb, Sr, Tc, Ru, Pd, In, Sn, Cs, Ba, Eu, Re, Os, Tl and Pb, though seldom with some of them. Smaller ones, of up to about 7 meV per atom, also turned up with some of the other elements, most often Mo and W."}, "notes": ["The dispersion term of r²SCAN+D4 can change abruptly with an atom's number of neighbours. As we scaled measured crystals' cells, this put steps of up to 12 meV per atom in the energies of some with K. We didn't check this crystal or its elements' references for such a step. One could make its cell and energy wrong."], "values": {"volume_Å3_per_atom": 15.25, "density_g_per_cm3": 2.2, "formation_energy_eV_per_atom": -1.088, "band_gap_eV": 3.5, "least_direct_gap_eV": 3.5, "magnetic_order": "none"}, "structure": {"cell": {"a": 6.166, "b": 5.403, "c": 9.153}, "sites": [["K", "4c", 0.2454, 0.25, 0.0836], ["N", "4c", 0.0933, 0.25, 0.7458], ["O", "4c", 0.097, 0.25, 0.6089], ["O", "8d", 0.0934, 0.049, 0.8144]], "relaxed_in": "r²SCAN+D4", "starting_structure": "a measured one from the Crystallography Open Database", "before_relaxation": {"space_group": "Pnma", "cell": {"a": 6.431, "b": 5.414, "c": 9.166}, "sites": [["K", "4c", 0.2432, 0.25, 0.0834], ["N", "4c", 0.0848, 0.25, 0.7452], ["O", "4c", 0.0893, 0.25, 0.6098], ["O", "8d", 0.0849, 0.0508, 0.8134]]}}, "measured": ["Measured at 298 K: a = 6.431 Å, b = 5.414 Å and c = 9.166 Å (Nimmo and Lucas, Journal of Physics C Solid State Physics, 1973; COD 9012754). The relaxed volume is 4.5% smaller. In the measured cell, the relaxed fractional coordinates put every atom within 0.06 Å of its measured place."], "notes_on_the_results": {"notes": ["Relaxed KNO₃: space group Pnma, 20 atoms in the primitive cell, 15.25 Å³ per atom, 2.20 g/cm³", "Neighbours: K has 9 O at 2.79 to 2.88 Å. N has 3 O at 1.25 Å. O1 has 1 N at 1.25 Å and 3 K (1 at 2.79 and 2 at 2.88 Å). O2 has 1 N at 1.25 Å and 3 K (1 at 2.80, 1 at 2.84 and 1 at 2.85 Å).", "Formation energy: −1.088 eV per atom, from bcc K (space group Im-3m), N₂ molecules and O₂ molecules.", "Magnetism: no moments survive from a start with parallel spins.", "Band gap (r²SCAN+D4): 3.50 eV, direct, at Γ. The valence bands are as high at a point near k = (0.2, 0, 0), to within 0.01 eV. Here k is in the reciprocal axes of the conventional cell."]}, "run_times": {"this_calculation": ["r²SCAN+D4 single point, 2 runs (20 atoms): 9 s (36 k-points, spin-polarised) and 14 s (120 k-points) on 4 vCPUs (AMD EPYC).", "r²SCAN+D4 relaxation (20 atoms, 36 k-points, 7 steps): 5 s on 16 vCPUs (AMD EPYC).", "r²SCAN+D4 single point with band energies (20 atoms, 36 k-points, bands at 73 k-points): 19 s on 16 vCPUs (Intel Xeon).", "r²SCAN+D4 single point with band energies (20 atoms, 36 k-points, bands at 11 k-points): 7 s on 4 vCPUs (AMD EPYC).", "Together these used 8.4 vCPU-minutes."]}}